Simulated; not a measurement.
{"formula": "Cu2ZnSiSe4", "space_group": "Pmn2_1", "property": "quasiparticle band gap", "method": {"name": "G₀W₀ from r²SCAN with the DFT code's correction for the incomplete basis, without phonons or spin–orbit coupling, but for the values that name the coupling", "program": "The DFT code, with the basis correction from", "known_error": "In our tests on 40 compounds of Cu, G₀W₀ from r²SCAN with the basis correction and the self-energy's diagonal alone missed 26 measured band gaps by 0.3 eV on average (by 14% in the median) and by 0.8 at worst, and was too wide in 6 and too narrow in 20. It lay from 0.19 eV below to 0.78 eV above the 14 measured optical gaps, which excitons can lower, and differed from them by 7% in the median. Spin–orbit coupling was included in those tests."}, "notes": ["For the gap with spin–orbit coupling, each band edge is moved as the coupling moves it in r²SCAN."], "values": {"band_gap_eV": 1.77, "gap_type": "direct", "valence_top_at": "Γ", "conduction_bottom_at": "Γ", "least_direct_gap_eV": 1.77, "numerical_error_eV": 0.25, "quasiparticle_weight_at_valence_top": 0.72, "quasiparticle_weight_at_conduction_bottom": 0.79, "gap_between_the_same_states_in_r²SCAN_eV": 0.92, "gap_between_the_same_states_with_bare_exchange_eV": 9.3, "band_gap_with_spin_orbit_eV": 1.75, "least_direct_gap_with_spin_orbit_eV": 1.75}, "measured": ["The measured band gap is about 2.35 eV, a direct gap, at room temperature, by electrolyte electroreflectance, on a single crystal, taken here to be of the form with space group Pmn2_1 (Levcenco et al., Journal of Alloys and Compounds, 2011).", "A measured gap includes the effects of vibrations and of spin–orbit coupling, which usually narrow it, and an optical one is lower again by the exciton's binding. Where the gap is indirect, a value that isn't said to be direct or indirect may be the lowest direct gap.", "Measured: band gap 2.2 eV (wurtz-stannite, 300 K, indirect).", "Measured: band gap 2.2 eV (orthorhombic, wurtzite-derived).", "Measured: smallest direct gap 2.35 eV (wurtz-stannite, 300 K)."], "structure": {"cell": {"a": 7.738, "b": 6.772, "c": 6.452}, "sites": [["Cu", "4b", 0.2478, 0.1732, 0], ["Zn", "2a", 0, 0.3484, 0.4898], ["Si", "2a", 0, 0.6687, 0.9899], ["Se", "2a", 0, 0.3493, 0.8726], ["Se", "2a", 0, 0.6813, 0.3471], ["Se", "4b", 0.2399, 0.8369, 0.8703]], "relaxed_in": "r²SCAN", "starting_structure": "a calculated one from the Materials Project"}, "ground_state": {"method": "r²SCAN", "program": "dft", "energy_above_hull_meV_per_atom": 4, "band_gap_eV": 0.92, "magnetic_order": "none"}, "notes_on_the_results": {"notes": ["On 32 k-points, with the screening and the empty bands cut off at 100 eV, G₀W₀'s gap is an unconverged 1.38 eV between the final edge states. Extrapolating the mesh, from 16 and 32 points, changes that by +0.04 eV. The DFT code's own correction for the incomplete basis, taken from two further runs on that finer mesh, one without it and one with it and with the program's own choice of bands and screening cutoff, changes it by +0.35 eV. The numerical error is about ±0.25 eV, mostly from the basis. The basis's share of that error isn't measured for this crystal, but is taken as 40% of the correction, and at least 0.25 eV.", "The compact d levels of Cu and Zn converge very slowly with the basis in GW, so where they form a band edge, the gap rests on the DFT code's correction for that basis, and may be off by a few tenths of an eV. Its accuracy isn't established for Zn, where the error may be larger.", "Spin–orbit coupling changes r²SCAN's gap by under 0.02 eV.", "As is usual, this G₀W₀ takes only the self-energy's diagonal, and linearises the quasiparticle equation. The weights Z are from the runs without the basis correction.", "The DFT code gives the quasiparticle levels and their correction for the basis, and our own scripts extrapolate them in k-points and interpolate them onto a denser mesh of k-points."]}, "run_times": {"this_property": ["G₀W₀@r²SCAN quasiparticle energies with their ground state, 2 runs (16 atoms, 886 bands, 100 eV screening cutoff): 41 s (16 k-points) and 1.8 min (32 k-points) on 16 vCPUs (AMD EPYC).", "r²SCAN single point with band energies (16 atoms, 72 k-points, bands at 7 k-points): 36 s on 4 vCPUs (Intel Xeon).", "G₀W₀@r²SCAN quasiparticle energies without the basis correction, with their ground state (16 atoms, 32 k-points, 886 bands, 100 eV screening cutoff): 9.1 min on 4 vCPUs (Intel Xeon).", "G₀W₀@r²SCAN quasiparticle energies with the basis correction, with their ground state (16 atoms, 32 k-points, 573 bands, 100 eV screening cutoff): 5.5 min on 4 vCPUs (Intel Xeon).", "r²SCAN+SOC single point with band energies (16 atoms, 48 k-points, with a search for the band edges over many further k-points): 4 s on one H100 GPU.", "Together these used 1.7 vCPU-hours and 4 s of an H100."]}}